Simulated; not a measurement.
{"film": "amorphous In–Ga–Zn oxide (In:Ga:Zn = 1:2:1)", "defect": "one N in place of an O", "series": "N atoms in place of O in amorphous In–Ga–Zn oxide (In:Ga:Zn = 1:2:1), from site to site", "method": "Plane-wave PAW DFT in our DFT code, at the one k-point (¼, ¼, ¼) and at the film's own fixed lattice. r²SCAN found the structures, with the middle of a smooth cutoff at 330 eV in the searches and then at 540 eV. HSE06, DD-PBE0 and HISS are single points at those structures, at 510 eV. DD-PBE0 has 1/ε∞ = 0.287 of exact exchange, by the film's calculated ε∞, and HISS is a double range-separated hybrid. An even number of electrons was relaxed without spin, and then tested for a lower magnetic state in r²SCAN, but not in the hybrids. \"HSE06, relaxed\" is no single point, but has each structure converged again in HSE06. At each charge DFT relaxed starting structures about the site. Where a first round of those gave a form of the wanted sort, with an even number of electrons, a learned potential proposed more. The lowest form of that sort was taken, which needn't be the lowest in the cell. Where hops were searched, it then settled, step by step, into any lower minimum that it reaches with its charge kept, either over less than 0.2 eV or, if that minimum is no hop away, by a way no higher than its lowest hop. The film wasn't annealed about it. At −1 it's the ion N³⁻ at the chosen O's site, or within 2.5 Å of it. At 0 that N has one hole, and at +1 it's bonded to a neighbouring O, wherever the two then lie. A lone N with two holes, or one that is bonded to several O, wasn't searched. A single hole counts as trapped if two atoms have at least 0.45 of its spin in r²SCAN, by Hirshfeld's moments. r²SCAN tends to spread a hole, and to distort the film too little about it. It may find none where a hybrid would, and the hybrids' single points may bind one too weakly. That, or a missed form, would make the correlation energy U too low. A formation energy has the Fermi level at the same method's conduction edge, counts N from ½N₂ and O from ½O₂ at rest, and has Kumagai and Oba's correction for a charge's images. A level (q/q′) is the Fermi level at which those charges' lowest forms tie. Unless they say otherwise, levels are counted from the same method's conduction edge in the perfect cell, with its atoms at rest, so a positive one is in the band. The valence edge is that cell's highest filled level, and a level under it means that the holes would rather be in the band. Two charges' forms may lie at different places, and what is calculated from both then includes the energy of that move. The edges are from a 2×2×2 mesh through Γ. Electrons that spread over more than a quarter of the atoms are the band's, and give no value. Atoms' charges and spins, lengths and harmonic wavenumbers are r²SCAN's, the last with all but the defect's own atoms held. A free energy adds the ideal gases, those atoms' modes and an O₂'s spin states, less the chosen O's three modes for each O of the film that those atoms include or replace, and no other change in the film's vibrations or edges. To see whether the glass itself had relaxed, each of r²SCAN's forms was undone and relaxed, which can miss a gain. A form one hop away wasn't, and may include one. It's the end of a hop that was recorded, and others may end lower. In, Ga and Zn count as bonded to O, F or N within 2.65, 2.35 and 2.5 Å, and to Cl within 0.35 more. Two anions are bonded within 2.1 Å, or 2.3 with Cl. A metal's count of O leaves out an added O₂. Its bond to O is broken or made if it passes that length by 0.15 Å on both sides. Coordinates are in Å from the middle of the defect's anions, or from the O that has most of a lone hole, as are a form's distances to the chosen site and to other forms. The film's change leaves out any atom that is added or taken out, with its bonds.", "film's_making": "The film is modelled by 8 cubic, periodic and stoichiometric cells of 171 atoms, with no surface and no hydrogen of their own. A learned potential cooled each from a melt, at 10 K/ps from 1,900 to 700 K, at no pressure. r²SCAN relaxed the cells to zero pressure, though a cube keeps a shear stress of about 1 GPa, and aged them: it put a vacancy (neutral, and +2) or a proton at each O, or a hydride beside each metal atom, relaxed, undid that and relaxed again, and kept any form that was over 0.04 eV lower with no O–O or metal–metal bond. A wider search can still find lower ones. A sputtered or ALD film isn't made so, and its structure may differ.", "known_errors": "At 30 sites of ten such defects in three compositions, r²SCAN's search was repeated with up to twice the starts and other random shakes. Of their 55 forms, 51 kept their energy within 0.05 eV. The other four differed by 0.3 to 0.5 eV (20 to 35% of r²SCAN's mean gap), two each way, so a search can miss a lower form. In cells four times as large, relaxed again in r²SCAN at the lower cutoff and with no new search, 55 formation energies moved by 0.13 eV, and 39 levels by 0.12 (root mean squares; both about 9% of that gap). Those of charged added O, of two holes and of two trapped electrons moved by up to 0.5. At the same structures, 16 r²SCAN levels differed in VASP by 0.04 eV, and 47 formation energies by 0.08 (root mean squares; 3 and 6% of that gap). From each method's conduction edge, 27 two-electron levels of added O, and of N, F or Cl in an O's place, lay on average 0.60 eV higher in r²SCAN than in the RPA with G₀W₀'s edge, and 0.42 higher in HSE06 (20 and 14% of G₀W₀'s gap). DD-PBE0's and HISS's differed from the RPA's by 2 and 4% of it (root mean squares).", "lab_check": "No energy or level of this defect in an amorphous film was compared with a measurement, so those and their trends with composition are unchecked. In crystals, the enthalpies of making Zn₃N₂, GaN and InN from their metals' oxides and N₂, with O₂ given off, were compared with measured ones, at 298 K and with r²SCAN's harmonic modes. HSE06's were 8% too low (0.39 eV for each N; a root mean square), which misses our bar of 0.2 eV, DD-PBE0's 8%, r²SCAN's 6% and HISS's 3%. HSE06's changes between metals were off by 22% of the measured changes, within our bar of 50%. In crystalline ZnO, the (0/−1) level's depth under the conduction edge was compared with a measured optical threshold. HSE06's was 45% too shallow (0.95 eV), which misses our bar of 0.3 eV, r²SCAN's 72%, DD-PBE0's 30% and HISS's 27%, though a threshold can overstate a level's depth. There HSE06 puts most of the neutral form's hole on N, as is observed. The level's change between oxides is unchecked. HSE06's gap of amorphous InGaZnO₄ is 21% under measured ones, and DD-PBE0's and HISS's are 8 to 9% over.", "cell": {"atoms": "In18 Ga36 Zn18 O99", "side_Å": 12.88, "film's_density_g/cm³": 5.66}, "site": "cell 2, site 98 (InGa2), an O that was chosen at random, apart from its cell's others, though its defect then led to a lower form of the cell", "that_O_in_the_perfect_film": {"its_metals_(and_how_many_O_each_has)": "Ga at 1.82 Å (4 O), Ga at 1.87 Å (4 O), In at 2.08 Å (5 O)", "Bader_charge_e": -1.32, "electron's_potential_energy_over_the_mean_at_O_eV": -0.05, "atoms_within_3.5_Å_of_it_xyz": "O 0.00 0.00 0.00; Ga -1.64 -0.63 -0.47; Ga 0.35 1.82 0.26; In 1.60 -1.27 -0.40; O 1.08 2.06 -1.40; O 1.28 1.77 1.83; O -1.71 -2.29 0.39; O -2.82 0.77 -0.17; O -1.77 -0.92 -2.27; O -0.91 -0.90 2.84; O -1.11 2.87 0.46; O 0.80 -2.20 -2.06; O 2.68 -0.74 1.42; O 1.00 -2.83 0.90; Ga -0.54 -2.57 1.99"}, "cell's_gap_eV": {"r²SCAN": 1.61, "HSE06": 2.75, "DD-PBE0": 3.82, "HISS": 3.68, "HSE06, relaxed": 2.79}, "calculated_static_permittivity_in_the_correction": 12.2, "charges": [{"charge": "+1", "starting_structures": "43", "it_is": "N bonded to an O", "bonds": ["O–N at 1.506 Å"], "its_anions": [{"atom": "O", "its_metals_(and_how_many_O_each_has)": "Ga at 2.00 Å (5 O), Ga at 2.02 Å (4 O)", "Bader_charge_e": -0.9}, {"atom": "N", "its_metals_(and_how_many_O_each_has)": "Ga at 1.93 Å (3 O), Ga at 1.94 Å (3 O), In at 2.19 Å (4 O)", "Bader_charge_e": -0.9}], "from_the_chosen_site_Å": 1.24, "film's_change": {"furthest_move": "Ga by 1.58 Å", "move_over_0.5_Å": "3 Ga and 5 O", "bonds_broken": "1 In–O and 4 Ga–O", "bonds_made": "4 Ga–O"}, "atoms_within_3.5_Å_xyz": "O -0.17 -0.24 0.69; N 0.17 0.24 -0.69; Ga -1.38 -0.36 -1.68; Ga 0.66 2.12 -0.75; Ga -0.02 -2.23 0.71; Ga -1.84 0.15 1.75; In 1.93 -0.83 -1.45; O -1.30 -2.05 -0.85; O 1.72 2.26 0.73; O 1.55 -2.51 -0.24; O -2.45 1.12 -1.32; O 3.08 -0.28 0.36; O -1.05 -0.86 3.07; Ga 0.78 -0.57 3.26; O 1.41 2.00 -2.46; O -0.69 3.33 -0.77; O 1.08 -2.30 2.38", "its_own_atoms'_wavenumbers_cm⁻¹": [801, 707, 616, 452, 394, 350], "formation_energy_eV": {"r²SCAN": 5.73, "HSE06": 5.91, "DD-PBE0": 6.4, "HISS": 6.51, "HSE06, relaxed": 5.92}, "of_which_the_images'_correction_in_r²SCAN_eV": 0.11, "to_add_for_a_free_energy_eV": {"against": "1 bar of N₂ and 0.2 bar of O₂"}}, {"charge": "0", "starting_structures": "9, of which 2 shared their charge with a band, or had no bond to hold it", "its_anions": [{"atom": "N", "its_metals_(and_how_many_O_each_has)": "Ga at 1.88 Å (3 O), Ga at 1.90 Å (3 O), In at 2.10 Å (4 O)", "Bader_charge_e": -1.16, "spin": 0.77}], "atoms_with_at_least_0.1_of_the_hole's_spin": [{"atom": "N", "its_metals_(and_how_many_O_each_has)": "Ga at 1.88 Å (3 O), Ga at 1.90 Å (3 O), In at 2.10 Å (4 O)", "Bader_charge_e": -1.16, "spin": 0.77, "is_the_defect's_own_atom": true}], "from_the_chosen_site_Å": 0.12, "film's_change": {"furthest_move": "O by 0.12 Å"}, "atoms_within_3.5_Å_xyz": "N 0.00 0.00 0.00; Ga -1.70 -0.69 -0.39; Ga 0.30 1.84 0.36; In 1.58 -1.35 -0.33; O 0.98 2.11 -1.32; O 1.23 1.72 1.94; O -2.89 0.72 -0.09; O -1.77 -2.35 0.47; O -1.83 -1.00 -2.19; O 0.77 -2.30 -2.00; O -1.18 2.88 0.56; O 2.67 -0.81 1.53; O -0.95 -0.95 2.89; O 0.95 -2.89 0.98; Ga -0.59 -2.64 2.07", "formation_energy_eV": {"r²SCAN": 4.53, "HSE06": 4.61, "DD-PBE0": 4.62, "HISS": 4.7, "HSE06, relaxed": 4.6}}, {"charge": "−1", "starting_structures": "23", "it_is": "a nitride ion", "its_anions": [{"atom": "N", "its_metals_(and_how_many_O_each_has)": "Ga at 1.83 Å (3 O), Ga at 1.86 Å (3 O), In at 2.05 Å (4 O)", "Bader_charge_e": -1.61}], "from_the_chosen_site_Å": 0.62, "film's_change": {"furthest_move": "Zn by 0.81 Å", "move_over_0.5_Å": "1 Zn and 1 O", "bonds_broken": "1 Zn–O", "bonds_made": "1 Zn–O"}, "atoms_within_3.5_Å_xyz": "N 0.00 0.00 0.00; Ga -1.65 -0.79 0.00; Ga 0.27 1.71 0.69; In 1.46 -1.43 0.11; O 0.88 2.50 -0.88; Zn -0.11 1.76 -2.31; O -2.00 -1.32 -1.76; O -2.95 0.52 0.35; O 1.13 1.56 2.34; O 0.68 -2.56 -1.53; Ga -0.39 -1.58 -2.68; O -1.26 2.69 1.02; O -1.84 -2.47 0.90; O 0.31 0.06 -3.31; O 2.60 -0.98 1.98; Zn -2.44 2.37 -0.46; O 0.87 -3.02 1.42", "its_own_atoms'_wavenumbers_cm⁻¹": [789, 689, 254], "highest_filled_Kohn–Sham_level,_where_it's_over_the_valence_edge_and_lies_at_the_defect,_from_the_conduction_edge_eV": {"r²SCAN": -0.62, "HSE06": -1.52, "DD-PBE0": -2.54, "HISS": -2.31, "HSE06, relaxed": -1.52}, "formation_energy_eV": {"r²SCAN": 4.16, "HSE06": 3.96, "DD-PBE0": 3.57, "HISS": 3.87, "HSE06, relaxed": 3.93}, "of_which_the_images'_correction_in_r²SCAN_eV": 0.13, "to_add_for_a_free_energy_eV": {"against": "1 bar of N₂ and 0.2 bar of O₂"}}], "between_the_charges'_forms_in_r²SCAN_Å": {"+1 and 0": 1.4, "+1 and −1": 1.8, "0 and −1": 0.5}, "levels_from_the_conduction_edge_eV": {"(+1/−1)": {"r²SCAN": -0.79, "HSE06": -0.97, "DD-PBE0": -1.41, "HISS": -1.32, "HSE06, relaxed": -0.99}, "(+1/0)": {"r²SCAN": -1.2, "HSE06": -1.3, "DD-PBE0": -1.78, "HISS": -1.82, "HSE06, relaxed": -1.31}, "(0/−1)": {"r²SCAN": -0.37, "HSE06": -0.64, "DD-PBE0": -1.04, "HISS": -0.83, "HSE06, relaxed": -0.67}}, "those_levels_over_the_valence_edge_eV": {"(+1/−1)": {"r²SCAN": 0.82, "HSE06": 1.78, "DD-PBE0": 2.4, "HISS": 2.36, "HSE06, relaxed": 1.8}, "(+1/0)": {"r²SCAN": 0.4, "HSE06": 1.45, "DD-PBE0": 2.03, "HISS": 1.87, "HSE06, relaxed": 1.48}, "(0/−1)": {"r²SCAN": 1.24, "HSE06": 2.11, "DD-PBE0": 2.77, "HISS": 2.86, "HSE06, relaxed": 2.12}}, "correlation_energy_U,_the_second_electron's_level_less_the_first's_eV": {"r²SCAN": 0.83, "HSE06": 0.66, "DD-PBE0": 0.74, "HISS": 0.99, "HSE06, relaxed": 0.64}, "stablest_of_these_charges_at_the_conduction_edge,_before_any_hop": {"r²SCAN": "−1", "HSE06": "−1", "DD-PBE0": "−1", "HISS": "−1", "HSE06, relaxed": "−1"}, "those_methods_agree_on_it": true, "notes": ["Adding this defect and undoing it lowered the cell by 1.91 eV in r²SCAN, so the search began again from the lower cell, in which the chosen O may have moved, and all values are counted from that.", "At charge +1, a lower form was kept from the search before that. Its film's change may include the difference between the two cells.", "At charge +1, the film doesn't go back once the defect is undone, but in r²SCAN stays 0.35 eV over where it began."], "note_on_the_runs": "A run of rough relaxations has up to four, with the time of all and the steps of the longest.", "run_times": ["rough r²SCAN relaxations of a search, in our DFT code, 121 runs (171 atoms): 77 to 3,199 s each on 4 vCPUs (AMD EPYC, AMD EPYC 9755, Intel Xeon).", "relaxations with a learned potential, and not DFT, 8 runs (171 atoms): 3 to 7 s each on one shared H100.", "r²SCAN relaxation and single point, in our DFT code, 7 runs (171 atoms): 151 to 446 s each on 8 vCPUs (AMD EPYC, AMD EPYC 9755, Intel Xeon).", "single points in HSE06, DD-PBE0, HISS, with the search for lower states, in our DFT code, 4 runs (171 atoms): 41 to 89 s each on one H100.", "HSE06 relaxation and single point, in our DFT code, 4 runs (171 atoms): 34 to 44 s each on one H100.", "r²SCAN force constants by finite differences, in our DFT code, 3 runs (171 atoms): 422 to 733 s each on 8 vCPUs (AMD EPYC 9755, Intel Xeon).", "the molecule N₂ in each method, with its modes, in our DFT code (2 atoms): 206 s on 8 vCPUs (AMD EPYC).", "the molecule O₂ in each method, in our DFT code (2 atoms): 88 s on one H200.", "rough r²SCAN relaxations of a search, in our DFT code (171 atoms): 62 s on 8 vCPUs (AMD EPYC).", "single points in r²SCAN, HSE06, DD-PBE0, HISS, with the search for lower states, in our DFT code (171 atoms): 173 s on one H100.", "single points in HSE06, with the search for lower states, in our DFT code (171 atoms): 38 s on one H100.", "r²SCAN relaxation and single point, in our DFT code (171 atoms): 14 s on one H200."]}